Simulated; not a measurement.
{"formula": "YPt2Zn2", "space_group": "I4/mmm", "property": "electric field gradients and quadrupole couplings", "method": {"name": "r²SCAN", "program": "dft", "known_error": "These runs use's own PAW data, which differ from the ground state's."}, "notes": ["The gradients are for atoms at rest. Vzz is the tensor's principal value of largest size. A coupling is the size of eQVzz/h, for the isotope's tabulated quadrupole moment Q (Stone, IAEA, INDC(NDS)-0833, 2021).", "Spin–orbit coupling is left out, which can move the gradients at and beside Pt. In our tests it moved some heavy elements' by next to nothing, and Bi's in Bi₂Se₃ by over half.", "We haven't compared a gradient at Pt with measurement, so the known error doesn't cover it."], "caution": "Some of these results are doubtful; see the notes after them.", "values": {"sites": {"Y": {"Vzz_1e21_V_per_m2": 9.33, "asymmetry": 0.0}, "Pt": {"Vzz_1e21_V_per_m2": -27.6, "asymmetry": 0.0, "Vzz_axis": "along c (towards a neighbouring Pt)"}, "Zn": {"Vzz_1e21_V_per_m2": -1.31, "asymmetry": 0.0, "isotope": "67Zn", "quadrupole_coupling_size_MHz": 3.87, "highest_NQR_line_MHz": 1.16}}}, "structure": {"cell": {"a": 3.811, "c": 12.43}, "sites": [["Y", "2a", 0, 0, 0], ["Pt", "4e", 0, 0, 0.3911], ["Zn", "4d", 0, 0.5, 0.25]], "relaxed_in": "r²SCAN", "starting_structure": "a calculated one from the Open Quantum Materials Database"}, "ground_state": {"method": "r²SCAN", "program": "dft", "energy_above_hull_meV_per_atom": 18, "magnetic_order": "none"}, "notes_on_the_results": {"notes": ["By Löwdin's projections in the DFT code, Pt's d orbitals hold 9.25 electrons, and dxy + dx²−y² − (dxz + dyz)/2 − dz² is +0.04, with z along the axis of Vzz. These counts move charge from anions to cations, so they compare only between sites with like neighbours, and to about 0.03 electron. A positive imbalance makes Vzz more positive, but uneven p orbitals, which aren't counted, often outweigh it.", "The gradient at Pt is what is left of large parts that cancel.", "At Y and Zn, a coarser mesh of k-points may change the gradient by up to a quarter, or by 0.04 × 10²¹ V/m² where it is small."]}, "run_times": {"this_property": ["r²SCAN single point with electric field gradients (5 atoms, 4,608 k-points): 31 s on 4 vCPUs (Intel Xeon).", "r²SCAN single point with electric field gradients on a coarser k-mesh as a check (5 atoms, 2,304 k-points): 8 s on 4 vCPUs (AMD EPYC).", "r²SCAN single point (5 atoms, 972 k-points): 10 s on 4 vCPUs (AMD EPYC).", "Together these used 3.3 vCPU-minutes."]}}